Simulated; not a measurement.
{"formula": "Rb3CeAc2Se6", "space_group": "C2/m", "property": "Bader charges", "method": {"name": "r²SCAN+rVV10, with Bader's analysis of the density", "program": "our DFT code", "known_error": "In our tests on over 100 crystals, our DFT code's and VASP's mean charges of an element differed by 0.01 e in the median, and by about 0.3 e at most, in perchlorates, where our DFT code's match a calculation with all the electrons."}, "notes": ["A Bader charge is not an oxidation state: in a salt it's usually smaller, and in an alloy it also counts how the atoms share the space.", "Our own script averages the atoms' charges, and gives any maximum of the density on a bond between two like atoms of a non-metal or metalloid to those atoms.", "The values leave out spin–orbit coupling.", "The remaining notes are on the crystal's structure and ground state.", "r²SCAN leaves the 4f electron of trivalent Ce at the Fermi level, which can make an insulator a metal. A partly filled 4f shell has several states in r²SCAN, and a calculation can end in one that is up to 0.1 eV per atom above the lowest.", "r²SCAN+rVV10 can choose the wrong magnetic order, or give one to a crystal that really has none."], "caution": "The crystal's structure or ground state is in some doubt; see the notes after the results.", "structure": {"cell": {"a": 7.825, "b": 13.555, "c": 8.316, "beta": 108.32}, "sites": [["Rb", "2a", 0, 0, 0], ["Rb", "4g", 0, 0.3321, 0], ["Ce", "2d", 0, 0.5, 0.5], ["Ac", "4h", 0, 0.1666, 0.5], ["Se", "4i", 0.2461, 0, 0.7082], ["Se", "8j", 0.2313, 0.3382, 0.7083]], "relaxed_in": "r²SCAN+rVV10", "starting_structure": "a calculated one from the Alexandria database"}, "values": {"mean_charges_e": {"Rb": 0.79, "Ce": 1.83, "Ac": 2.0, "Se": -1.37}, "mean_basin_volumes_Å3": {"Rb": 29.5, "Ce": 21.9, "Ac": 26.2, "Se": 42.7}}, "ground_state": {"method": "r²SCAN+rVV10", "program": "our DFT code", "energy_above_hull_meV_per_atom": 3, "magnetic_order": "ferromagnetic", "kind_of_order_is_decided_in_this_method": false}, "notes_on_the_results": {"notes": ["The remaining notes are on the crystal's structure and ground state.", "The magnetic order is undecided, since the lowest states are too close to rank with confidence. The spins lie 7.8 Å or more apart and hardly couple, so they would be paramagnetic at all but the lowest temperatures.", "Beside the open 4f shell of trivalent Ce, the gap in r²SCAN+rVV10 usually opens at the 4f levels, and one of this size was typically a third of HSE06's in our tests."]}, "run_times": {"this_property": ["Our DFT code, r²SCAN+rVV10 single point with Bader charges (12 atoms, 100 k-points, spin-polarised): 2.5 min on 16 vCPUs (Intel Xeon)."]}}